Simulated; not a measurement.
{"formula": "Hf2TiPd9", "space_group": "P4/mmm", "property": "plasma frequency and Fermi velocity", "method": {"name": "r²SCAN", "program": "The DFT code and BoltzTraP2 26.3.1", "known_error": "In our tests on 28 metals, its plasma frequencies missed the measured ones by 13% in the median and were mostly too high, most of all in the magnets Fe and FeSn, at 1.7 and 2.6 times the measured."}, "notes": ["BoltzTraP2 interpolated the bands from 126 irreducible k-points. The sums over the Fermi surface are at 300 K, without spin–orbit coupling. The plasma frequency is Drude's, unscreened. All electrons are taken to have one mean free path λ, which isn't calculated. Correlations that make electrons heavier are left out.", "These are the figures of the magnetic order that is given, and can change much with that order."], "caution": "The crystal's structure or ground state is in some doubt; see the notes after the results.", "structure": {"cell": {"a": 3.954, "c": 11.85}, "sites": [["Hf", "2g", 0, 0, 0.3299], ["Ti", "1a", 0, 0, 0], ["Pd", "1c", 0.5, 0.5, 0], ["Pd", "2e", 0, 0.5, 0.5], ["Pd", "2h", 0.5, 0.5, 0.3317], ["Pd", "4i", 0, 0.5, 0.1627]], "relaxed_in": "r²SCAN", "starting_structure": "a calculated one from the Alexandria database"}, "values": {"plasma_frequency_eV": 2.21, "rms_fermi_velocity_1e5_m_per_s": 4.26, "resistivity_times_mean_free_path_1e-16_ohm_m2": 56.0, "lowest_plasma_frequency_eV": 1.44, "highest_plasma_frequency_eV": 2.5, "resistivity_times_mean_free_path_along_best_axis_1e-16_ohm_m2": 43.2, "resistivity_times_mean_free_path_along_worst_axis_1e-16_ohm_m2": 136, "spin_polarisation_of_current_percent": 2}, "ground_state": {"method": "r²SCAN", "program": "dft", "energy_above_hull_meV_per_atom": 12, "magnetic_order": "ferromagnetic", "kind_of_order_is_decided_in_this_method": false}, "notes_on_the_results": {"notes": ["The plasma frequency is 2.50 eV in the ab plane and 1.44 along c, with a root mean square of 2.21.", "The resistivity times λ is 43.2 × 10⁻¹⁶ Ω m² in the ab plane and 136 along c, with a harmonic mean of 56.0.", "The mean plasma frequency is 1.57 eV for the majority spin and 1.55 eV for the minority spin, which add in squares. In these sums the two spins have 0.13 and 0.02 states per eV and atom, with root-mean-square velocities of 3.29 and 7.72 × 10⁵ m/s. With one relaxation time, the current's spin polarisation is 2%, in favour of the majority spin.", "The remaining notes are on the crystal's structure and ground state.", "The magnetic order is undecided, since the lowest states are too close to rank with confidence. DFT often gives a metal weak moments that the real one lacks, so this one's may not be real."]}, "run_times": {"this_property": ["r²SCAN single point with band energies, 3 runs (12 atoms, 648 k-points, spin-polarised): from 23 s (bands at 56 k-points) to 46 s (bands at 320 k-points) on 16 vCPUs, summing to 95 s.", "BoltzTraP2, band interpolation and Boltzmann transport, 2 runs (12 atoms): 22 s (13 bands, 126 irreducible k-points) and 26 s (12 bands, 56 irreducible k-points) on 4 vCPUs (Intel Xeon).", "Together these used 29 vCPU-minutes."]}}